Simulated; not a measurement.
{"formula": "MgV4O8", "space_group": "C2", "property": "a calculation that gave no result", "of": {"calculation": "piezoelectricity"}, "method": {"name": "piezoelectricity, for the crystal as relaxed in r²SCAN+U (U = 1 eV on V)", "program": "dft"}, "notes": ["Perturbation theory here doesn't take r²SCAN+U with spin. So this calculation moves atoms for the vibrations and the Born charges, and takes the electronic permittivity from HSE06, or failing that from PBEsol. It also repeats the whole in PBEsol, for comparison.", "The remaining notes are on the crystal's structure and ground state.", "The crystal's structure is within 0.1 Å of space group Imm2.", "In our tests on oxides, the gap in r²SCAN with a U missed measured ones by 0.5 eV on average, and was about as often too wide as too narrow.", "r²SCAN+U can choose the wrong magnetic order, or give one to a crystal that really has none.", "With a U, an order of the d orbitals can distort a crystal far more than it really does."], "caution": "The crystal's structure or ground state is in some doubt; see the notes after the results.", "structure": {"cell": {"a": 8.502, "b": 7.995, "c": 5.974, "beta": 134.23}, "sites": [["Mg", "2a", 0, 0, 0], ["V", "4c", 0.0001, 0.6096, 0.7513], ["V", "4c", 0.2424, 0.8826, 0.7447], ["O", "4c", 0.0023, 0.8635, 0.7278], ["O", "4c", 0.0034, 0.3893, 0.2258], ["O", "4c", 0.2076, 0.6189, 0.2069], ["O", "4c", 0.222, 0.631, 0.7202]], "relaxed_in": "r²SCAN+U (U = 1 eV on V)", "starting_structure": "a calculated one from the Materials Project"}, "ground_state": {"method": "r²SCAN+U", "program": "dft", "energy_above_hull_meV_per_atom": 83, "magnetic_order": "antiferromagnetic"}, "notes_on_the_results": {"notes": ["Under a small strain the magnetic atoms' orbitals changed their filling, so the response couldn't be followed.", "The remaining notes are on the crystal's structure and ground state.", "The crystal's relaxation began in space group Imm2 with 13 atoms in the primitive cell, and didn't keep that symmetry.", "Another structure of this formula, one from the Materials Project in space group C2/m, lies 16 meV per atom below the crystal."]}, "run_times": {"this_calculation": ["r²SCAN+U finite-difference Γ-point phonons with their ground state (26 atoms, 147 k-points, spin-polarised): 3.4 h on 16 vCPUs (AMD EPYC).", "r²SCAN+U single point with Berry-phase polarisation, 41 runs (26 atoms, 245 k-points, spin-polarised): 4.6 to 17 min each on 16 vCPUs, summing to 6.2 h.", "r²SCAN+U single point with Berry-phase polarisation, 8 runs (26 atoms, 384 k-points, spin-polarised): 6.1 to 13 min each on 32 vCPUs (AMD EPYC), summing to 75 min.", "HSE06 single point (26 atoms, 30 k-points, spin-polarised): 13 min on 16 vCPUs (AMD EPYC).", "HSE06 DFPT permittivity and Born charges with their ground state (26 atoms, 30 k-points, spin-polarised): 99 min on 32 vCPUs (AMD EPYC).", "Together these used 250 vCPU-hours."]}}